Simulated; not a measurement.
{"formula": "PdSeO3", "space_group": "C2/m", "property": "refractive index and optical absorption", "method": {"name": "r²SCAN+rVV10 by independent particles, moved to HSE06's gap, without excitons, local fields, phonons or spin–orbit coupling", "program": "dft", "known_error": "In our tests on 54 crystals with direct gaps over 1.2 eV, it missed the refractive index measured below the gap by 3% on average, while Abbe numbers were about a quarter too high, and absorption near the edge was often only half the measured."}, "notes": ["The onsets share the error of HSE06's gap. We have no test on such crystals, and in our tests on nine compounds of Pd, Pt or Ir without moments, none an oxide, fluoride or chloride, HSE06 missed the measured gap by 0.3 eV on average, either way."], "caution": "Some of these results are doubtful; see the notes after them.", "values": {"refractive_index_at_long_wavelengths": 2.16, "electronic_permittivity": 4.68, "refractive_index_at_589_nm": 2.27, "refractive_index_at_589_nm_by_polarisation": {"at 51° from a": 2.11, "at 23° from c": 2.22, "along b": 2.46}, "birefringence_at_long_wavelengths": 0.277, "birefringence_at_589_nm": 0.347, "abbe_number": null, "onset_of_direct_absorption_at_1_per_μm_eV": 2.97, "onset_above_band_gap_eV": 0.78, "onset_of_direct_absorption_at_10_per_μm_eV": 3.54, "direct_absorption_at_589_nm_per_μm": 0, "efficiency_of_an_ideal_solar_cell_0.5_μm_thick_by_direct_absorption_percent": 5.7}, "structure": {"cell": {"a": 6.582, "b": 7.082, "c": 7.017, "beta": 117.35}, "sites": [["Pd", "4e", 0.25, 0.25, 0], ["Se", "4i", 0.1691, 0, 0.3556], ["O", "4i", 0.1136, 0, 0.8655], ["O", "8j", 0.2244, 0.3083, 0.7096]], "relaxed_in": "r²SCAN+rVV10", "starting_structure": "a calculated one from the Materials Project"}, "ground_state": {"method": "r²SCAN+rVV10", "program": "dft", "energy_above_hull_meV_per_atom": 7, "magnetic_order": "none"}, "notes_on_the_results": {"notes": ["Every transition is moved up by 1.46 eV, which makes the least direct gap 2.19 eV, as in HSE06. That is also its band gap.", "The transition across r²SCAN+rVV10's least direct gap, at Γ, is forbidden or nearly so: its Kane energy 2|p|²/m is under 0.01 eV. The first transition at that point whose mean Kane energy is 1 eV or more lies 2.69 eV higher.", "Direct absorption that is under 1 per μm, but can still matter in a thick piece, begins at the least direct gap of 2.19 eV.", "Some polarisation reaches 1 per μm at 2.91 eV, and at 3.41 eV all of them do, a spread of 0.50 eV. The first polarisation lies along b and the last nearly perpendicular to the ab plane, 90° apart.", "Up to 9 eV, the mean ε₂, smoothed, has peaks of 3.2 at 4.3 eV, 6.0 at 5.9 eV and 4.4 at 8.6 eV.", "The mean index rises by 0.0910 from 656 to 486 nm, for an Abbe number of 13.9, which doesn't count, since the crystal absorbs at or near those wavelengths.", "Sunlight (AM1.5G) offers 10.7 mA/cm² above the band gap of 2.19 eV, of which a film 500 nm thick on a mirror, with no reflection at its front, absorbs 3.3. With only the radiative loss of a perfect absorber with that gap, a film's efficiency would be 5.7%. That is as uncertain as the absorption near the edge.", "The shift exceeds the gap that it corrects, so the strength of the absorption near the edge is uncertain. Local fields would lower the index and the absorption most for light polarised perpendicular to its layers. In our tests on four layered semiconductors, that index less the one within the layers was 0.2 to 0.6 too high, so a large birefringence may be half the real one, and a small one many times too small or of the wrong sign.", "The remaining notes are on the crystal's structure and ground state.", "In our tests on compounds of Rh, Ir, Pd, Pt or Au with oxygen or a halogen, so narrow a gap in r²SCAN+rVV10 was typically 45 to 65% narrower than HSE06's, which may itself be too wide."]}, "run_times": {"this_property": ["HSE06 single point with band energies (10 atoms, 128 k-points, bands at 2 k-points): 27 s on 16 vCPUs (AMD EPYC).", "r²SCAN+rVV10 single point with independent-particle optics, 2 runs (10 atoms, 243 k-points): 26 s (1 k-point for the optics, 24 empty bands) and 5.7 min (42 empty bands) on 4 vCPUs (AMD EPYC).", "Together these used 32 vCPU-minutes."]}}